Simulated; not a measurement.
{"formula": "AgZnInSe3", "space_group": "Cm", "property": "point defect", "of": {"defect": "Al on Zn's site"}, "method": {"name": "r²SCAN+rVV10 supercell at one k-point, searched from several starting structures in PBEsol, corrected for its size, and set against HSE06's band edges", "program": "VASP 6.6.1, with our DFT code for the band edges and the permittivity, and pydefect 0.10.1 for the correction", "known_error": "Twenty donors' levels were 0.15 eV from measured ones on average, but the seven deeper than 0.1 eV were 0.4 off and the worst 1.4; formation energies were 0.5 eV off for Schottky and Frenkel pairs, nearly all in halides, and a like calculation of neutral oxygen vacancies was 0.8 eV off."}, "notes": ["Charges from +1 to −1 were calculated, in a supercell of 48 atoms whose images lie 10.2 Å apart. There, at one mean-value k-point, away from Γ, VASP relaxed eleven defect structures with PBEsol, and then, with r²SCAN+rVV10, the best at each charge that the defect held. A relaxation stops, often at its first step in the second functional, once it is predicted to gain under 4 meV more in the first or 8 meV in the second, and that gain is counted. One that runs out of steps may have up to 50 meV left. The size correction (after Kumagai and Oba) uses a static permittivity of 9.7 to 10.5 by axis, from our DFT code's perturbation theory with r²SCAN. That functional gives this crystal a direct gap of only 0.42 eV, so the permittivity is a rough one, from a coarse k-mesh that avoids the points of high symmetry.", "Only the nearest neighbours are listed, so longer bonds may be left out.", "The remaining notes are on the crystal's structure and ground state.", "r²SCAN+rVV10 puts Cu's and Ag's filled d levels too high, so such a compound's gap is typically 0.6 to 1.1 eV too narrow, and can close."], "caution": "Some of these results are doubtful; see the notes after them.", "values": {"host_band_gap_eV": 0.95, "stable_charges": [1, 0], "transition_levels": [{"charges": "+1/0", "above_valence_band_eV": 0.94, "below_conduction_band_eV": 0.01, "kind": "shallow donor"}], "formation_energy_with_fermi_level_at_valence_band_top_eV": {"+1": -0.27, "0": 0.67}, "formation_energy_with_fermi_level_in_mid_gap_eV": 0.21, "growth_for_these_energies": {"favours_the_defect": "most", "chemical_potentials_from_elements_at_0_K_eV": {"Al": -1.88, "Zn": -1.17}, "in_equilibrium_with": ["the phases into which the crystal would decompose, in its place", "elemental Ag", "solid ZnSe from the Materials Project", "solid AgInSe₂ from the Materials Project", "solid AgAlSe₂ from the Materials Project", "solid ZnIn₂Se₄ from the Materials Project"]}}, "structure": {"cell": {"a": 13.861, "b": 4.132, "c": 5.985, "beta": 115.6}, "sites": [["Ag", "2a", 0, 0, 0], ["Zn", "2a", 0.3405, 0, 0.3465], ["In", "2a", 0.6696, 0, 0.6629], ["Se", "2a", 0.1792, 0, 0.9424], ["Se", "2a", 0.496, 0, 0.2661], ["Se", "2a", 0.8344, 0, 0.5642]], "relaxed_in": "r²SCAN+rVV10", "starting_structure": "a calculated one, made by putting other elements into a structure from the Materials Project or the Crystallography Open Database and relaxing it with the learned potential PET-OMat"}, "ground_state": {"method": "r²SCAN+rVV10", "program": "our DFT code", "energy_above_hull_meV_per_atom": 18, "magnetic_order": "none"}, "notes_on_the_results": {"notes": ["Aligned by the mean electrostatic potential, HSE06's valence-band top lies 0.36 eV below r²SCAN+rVV10's, and its conduction-band bottom 0.24 eV above r²SCAN+rVV10's, whose gap is 0.35 eV with the supercell's settings. Unless it is said below, a deep level stays put while those edges move, so its depth changes by that edge's shift.", "The level (+1/0) is shallow: no deeper state of its electron was found by a search that began in PBEsol, and a hydrogen-like model with a calculated band mass of 0.1 free-electron masses binds it by roughly 0.014 eV.", "At a charge of +1, it has 4 Se at 2.37 to 2.43 Å, where Zn had 4 Se at 2.40 to 2.48 Å.", "These energies put the crystal 18 meV per atom above its competing phases of other formulas, which is within the functional's error, so it is taken as level with them, which narrows the chemical potentials' range or fixes them.", "With the Fermi level at the valence-band top, the formation energy is 2.96 eV at a charge of −1. By these runs that charge is never stable, and in a larger cell the defect may not keep it.", "With the Fermi level less than 0.27 eV above the valence-band top its energy is below zero, so it would form until it had pushed the Fermi level back."]}, "run_times": {"this_property": ["Our DFT code, r²SCAN single point, 2 runs (6 atoms): 14 s (64 k-points) and 22 s (243 k-points) on 4 vCPUs (AMD EPYC).", "Our DFT code, r²SCAN single point with band energies (6 atoms, 144 k-points, bands at 283 k-points): 15 s on 16 vCPUs (AMD EPYC).", "Our DFT code, r²SCAN single point with band energies, 2 runs (6 atoms): 9 s (135 k-points, bands at 4 k-points) and 14 s (144 k-points, bands at 10 k-points) on 4 vCPUs (AMD EPYC).", "Our DFT code, HSE06 single point with band energies (6 atoms, 135 k-points, bands at 1 k-point): 85 s on 16 vCPUs (AMD EPYC).", "Our DFT code, HSE06 single point (6 atoms, 135 k-points): 72 s on 16 vCPUs (AMD EPYC).", "Our DFT code, r²SCAN DFPT permittivity and Born charges with their ground state (6 atoms, 48 k-points): 2.8 min on 4 vCPUs (AMD EPYC).", "Our DFT code, r²SCAN DFPT Γ-point phonons with their ground state (6 atoms, 48 k-points): 4.2 min on 16 vCPUs (AMD EPYC).", "pydefect, finite-size charge corrections, 13 runs: 2 to 3 s each on 4 vCPUs (AMD EPYC), summing to 32 s.", "Its runs, timed or not, include those on the perfect crystal, and any on an element, but not those behind its hull of competing phases."]}}